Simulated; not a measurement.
{"formula": "HoCu3Fe4O12", "space_group": "Im-3", "property": "magnetic ordering temperature, exchange couplings and magnons", "method": {"name": "r²SCAN linear response, with a classical Monte Carlo", "program": "Our DFT code and UppASD 6.0.2"}, "notes": ["The spins are turned slightly, with all the electrons free to relax, and the energy is mapped on E = −Σ J e·e over pairs of unit vectors, so a positive J favours parallel spins.", "The magnons are from linear spin-wave theory without anisotropy.", "The response leaves out the U with which the crystal was relaxed.", "The Curie–Weiss temperature is much rougher than an ordering temperature, and can have the wrong sign where couplings compete.", "A coupling's neighbours are the number of such pairs that an atom of its first site has, on average.", "With the same couplings, quantum spins S would have mean-field and Curie–Weiss temperatures (S + 1)/S times as large as these classical ones.", "The remaining notes are on the crystal's structure and ground state.", "The measured crystal that matches it was made under high pressure, and may be only metastable at normal pressure.", "Ho is calculated as trivalent, with its 4f electrons held in the core, so their moment and levels are left out. Its PAW file is pslibrary's, regenerated with an added f projector that was set by agreement with VASP.", "In our tests on oxides, the gap in r²SCAN with a U missed measured ones by 0.5 eV on average, and was about as often too wide as too narrow.", "r²SCAN+U can choose the wrong magnetic order, or give one to a crystal that really has none."], "caution": "Some of these results are doubtful; see the notes after them.", "values": {"neel_temperature_without_4f_moments_K": 579, "mean_field_temperature_without_4f_moments_K": 802, "curie_weiss_temperature_without_4f_moments_K": -823, "model_keeps_the_order": true, "magnon_bandwidth_meV": 95, "fastest_magnon_speed_km_per_s": 29, "mean_spins_with_what_they_induce_μB": {"Fe": 4.67}, "chief_couplings": [{"pair": "Fe–Fe", "distance_Å": 3.68, "neighbours": 6, "spins": "opposed", "J_meV": -34.4}, {"pair": "Fe–Fe", "distance_Å": 5.2, "neighbours": 6, "spins": "parallel", "J_meV": -1.8}, {"pair": "Fe–Fe", "distance_Å": 5.2, "neighbours": 6, "spins": "parallel", "J_meV": 1.0}, {"pair": "Fe–Fe", "distance_Å": 7.36, "neighbours": 6, "spins": "parallel", "J_meV": 1.1}]}, "structure": {"cell": {"a": 7.359}, "sites": [["Ho", "2a", 0, 0, 0], ["Cu", "6b", 0, 0.5, 0.5], ["Fe", "8c", 0.25, 0.25, 0.25], ["O", "24g", 0, 0.1649, 0.307]], "relaxed_in": "r²SCAN+U (U = 3 eV on Cu and 2.5 eV on Fe)", "starting_structure": "a measured one from the Crystallography Open Database"}, "ground_state": {"method": "r²SCAN+U", "program": "our DFT code", "energy_above_hull_meV_per_atom": 51, "magnetic_order_without_4f_moments": "antiferromagnetic"}, "notes_on_the_results": {"notes": ["In this calculation it is an insulator. The 4f spins of Ho are left out, since those electrons are held in the core. So these results are for the other spins alone. In the real crystal the 4f spins couple to those, which can change the order, its temperature and its magnons, most where the other spins' own couplings are weak.", "All of one atom's couplings add up to: Fe +207 meV. In such a sum each counts as positive where it favours this order. The model fades them out between 7 and 14 Å, and each sum is of the faded ones, though the chief couplings are given whole. In the model, parallel spins lie 210 meV per spin above this order, with the structure held.", "In the model this order is stable against every small turn, so no spiral, canting or other order lies lower.", "The response is on a k-mesh of 125 points, with a smearing of 0.05 eV.", "For Cr, Mn, Fe and Ni, r²SCAN's couplings are usually too strong (judging by Alaei et al., arXiv:2504.15764). Classical spins order too low, which partly hides that in the temperature.", "Once relaxed, the crystal with parallel spins lies only 41.8 meV per spin above this order, which is far less than in the model. So that state has another structure or other moments, which the model leaves out."]}, "run_times": {"this_property": ["Our DFT code, r²SCAN single point (40 atoms, 54 k-points, spin-polarised, light settings): 18 s on 16 vCPUs (AMD EPYC).", "Our DFT code, r²SCAN single point with exchange couplings (40 atoms, 5×5×5 k-mesh, spin-polarised): 10 min on 16 vCPUs (Intel Xeon).", "UppASD, classical Heisenberg Monte Carlo temperature scan with the model's ground state and spin waves (8 spins and 1,000 couplings per cell, supercells of some thousands of spins): 2.1 min on 2 vCPUs (AMD EPYC).", "Together these used 2.9 vCPU-hours."]}}